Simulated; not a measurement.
{"formula": "Mn2CrVSe6", "space_group": "R3", "property": "plasma frequency and Fermi velocity", "method": {"name": "r²SCAN", "program": "The DFT code and BoltzTraP2 26.3.1", "known_error": "In our tests on 28 metals, its plasma frequencies missed the measured ones by 13% in the median and were mostly too high, most of all in the magnets Fe and FeSn, at 1.7 and 2.6 times the measured."}, "notes": ["BoltzTraP2 interpolated the bands from 1342 irreducible k-points. The sums over the Fermi surface are at 300 K, without spin–orbit coupling. The plasma frequency is Drude's, unscreened. All electrons are taken to have one mean free path λ, which isn't calculated. Correlations that make electrons heavier are left out.", "These are the figures of the magnetic order that is given, and can change much with that order.", "The remaining notes are on the crystal's structure and ground state.", "Without a U, r²SCAN can turn an insulating sulfide or selenide with moments into a metal, as r²SCAN did GaV₄S₈ in our tests, though most such metals had no gap in HSE06 either.", "r²SCAN can give a metal moments that are too large, or that the real one lacks, and can choose the wrong order."], "caution": "The crystal's structure or ground state is in some doubt; see the notes after the results.", "values": {"plasma_frequency_eV": 1.22, "rms_fermi_velocity_1e5_m_per_s": 1.7, "resistivity_times_mean_free_path_1e-16_ohm_m2": 59.3, "lowest_plasma_frequency_eV": 1.22, "highest_plasma_frequency_eV": 1.24, "resistivity_times_mean_free_path_along_best_axis_1e-16_ohm_m2": 58.7, "resistivity_times_mean_free_path_along_worst_axis_1e-16_ohm_m2": 60.4, "spin_polarisation_of_current_percent": 100}, "structure": {"cell": {"a": 6.445, "c": 17.142}, "sites": [["Mn", "3a", 0, 0, 0], ["Mn", "3a", 0, 0, 0.5001], ["Cr", "3a", 0, 0, 0.1885], ["V", "3a", 0, 0, 0.6902], ["Se", "9b", -0.002, 0.686, 0.5947], ["Se", "9b", 0.0223, 0.353, 0.7618]], "relaxed_in": "r²SCAN", "starting_structure": "a calculated one from the Alexandria database"}, "ground_state": {"method": "r²SCAN", "program": "dft", "energy_above_hull_meV_per_atom": 49, "magnetic_order": "ferromagnetic"}, "notes_on_the_results": {"notes": ["The plasma frequency is 1.22 eV in the ab plane and 1.24 along c, with a root mean square of 1.22.", "The resistivity times λ is 58.7 × 10⁻¹⁶ Ω m² in the ab plane and 60.4 along c, with a harmonic mean of 59.3.", "The mean plasma frequency is 1.22 eV for the majority spin and 0.01 eV for the minority spin, which add in squares. In these sums the two spins have 0.41 and 0.00 states per eV and atom. With one relaxation time, the current's spin polarisation is 100%, in favour of the majority spin.", "The remaining notes are on the crystal's structure and ground state.", "The Mn and V ions lie on a symmetry axis and, by a rough count from the net moment, may have their d level partly filled, and no run started from a Jahn–Teller distortion that alternates from ion to ion. So r²SCAN could have missed a gap that needs such a distortion, or an order of the orbitals or charges."]}, "run_times": {"this_property": ["r²SCAN single point with band energies, 9 runs (10 atoms, 448 k-points, spin-polarised): from 44 s (bands at 60 k-points) to 2.3 min (bands at 464 k-points) on 16 vCPUs (AMD EPYC), summing to 13 min.", "BoltzTraP2, band interpolation and Boltzmann transport, 4 runs (10 atoms, 8 bands): from 3 s (60 irreducible k-points) to 10 s (1,342 irreducible k-points) on 4 vCPUs (AMD EPYC), summing to 21 s.", "Together these used 3.4 vCPU-hours."]}}